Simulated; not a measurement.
{"formula": "Zn3SnF8", "space_group": "Cm", "property": "lattice thermal conductivity", "of": {"temperature_K": 300}, "method": {"name": "harmonic phonons by finite displacements in r²SCAN", "program": "Our DFT code for the forces and phonopy 4.13 for the interpolation, with our own scripts for the force constants and sums", "known_error": "In our tests of r²SCAN, 11 of 136 crystals with a measured structure had an imaginary mode, and in 7 crystals whose lowest mode was at 20i to 73i cm⁻¹, VASP's lay within 9 cm⁻¹ of it."}, "notes": ["Wavevectors q are in the reciprocal axes of the conventional cell.", "The values leave out spin–orbit coupling.", "The remaining notes are on the crystal's structure and ground state.", "The gap of a halide in r²SCAN is typically 25 to 35% too narrow, by our tests."], "values": {"conductivity_W_per_m_K": null}, "structure": {"cell": {"a": 12.003, "b": 4.067, "c": 8.675, "beta": 118.45}, "sites": [["Zn", "2a", 0, 0, 0], ["Zn", "2a", 0.097, 0, 0.4686], ["Zn", "2a", 0.2735, 0, 0.9346], ["Sn", "2a", 0.3618, 0, 0.442], ["F", "2a", 0.0882, 0, 0.8658], ["F", "2a", 0.1112, 0, 0.2589], ["F", "2a", 0.2381, 0, 0.6892], ["F", "2a", 0.31, 0, 0.1824], ["F", "2a", 0.4692, 0, 0.9982], ["F", "2a", 0.5572, 0, 0.4784], ["F", "2a", 0.8195, 0, 0.9515], ["F", "2a", 0.9141, 0, 0.4002]], "relaxed_in": "r²SCAN", "starting_structure": "a calculated one from the Alexandria database"}, "ground_state": {"method": "r²SCAN", "program": "our DFT code", "energy_above_hull_meV_per_atom": 102, "magnetic_order": "none"}, "notes_on_the_results": {"notes": ["No conductivity was calculated, since the Boltzmann equation needs every phonon to be real.", "There are imaginary modes at 3 of the 6 wavevectors that were calculated. The lowest calculated mode is 53i cm⁻¹ at q = (1/2, 1/2, 1/2). It has 82% of its kinetic energy on F and 16% on Sn. F moves furthest. So the crystal would distort at 0 K, unless zero-point motion prevents it. Heat can make such a structure stable, which harmonic phonons can't show."]}, "run_times": {"this_property": ["Our DFT code, r²SCAN single point, 193 runs: from 11 s (12 atoms, 64 k-points) to 60 s (24 atoms, 32 k-points) on 4 vCPUs, summing to 87 min.", "Our DFT code, r²SCAN DFPT permittivity and Born charges with their ground state (12 atoms, 60 k-points, further k-points of its own for the field's response): 12 s on 16 vCPUs (AMD EPYC).", "phonopy, phonon spectrum and thermal properties from given force constants (12 atoms): 6 s on 4 vCPUs (AMD EPYC).", "phonopy, phonon density of states from given force constants (12 atoms): 3 s on 4 vCPUs (AMD EPYC).", "Together these used 5.9 vCPU-hours."]}}